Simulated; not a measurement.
{"formula": "BiF5", "space_group": "I4/m", "property": "point defect", "of": {"defect": "Sb on Bi's site"}, "method": {"name": "HSE06 supercell at one k-point, with the atoms held where r²SCAN+rVV10 left them after a search in PBEsol, and corrected for its size", "program": "VASP 6.6.1, with our DFT code for the band gap and the permittivities, and pydefect 0.10.1 for the correction", "known_error": "This sort of defect wasn't checked systematically, but donors' levels deeper than 0.1 eV were 0.3 eV from measured ones on average, and anion vacancies' 0.5 eV; it binds localised holes less deeply than our study in r²SCAN, by up to 2 eV in the widest gaps."}, "notes": ["Charges from +2 to −2 were calculated, in a supercell of 60 atoms whose images lie 9.9 Å apart. There, at one mean-value k-point, away from Γ, VASP relaxed 17 defect structures with PBEsol, and then, with r²SCAN+rVV10, the best at each charge that the defect held. A relaxation stops, often at its first step in the second functional, once it is predicted to gain under 4 meV more in the first or 8 meV in the second, and that gain is counted. One that runs out of steps may have up to 50 meV left. The size correction (after Kumagai and Oba) uses a static permittivity of 4.3 to 12.9 by axis.", "An electron that might trap itself beside it wasn't sought.", "The remaining notes are on the crystal's structure and ground state.", "The gap of a halide in r²SCAN+rVV10 is typically 25 to 35% too narrow, by our tests."], "caution": "Some of these results are doubtful; see the notes after them.", "structure": {"cell": {"a": 6.29, "c": 4.26}, "sites": [["Bi", "2a", 0, 0, 0], ["F", "2b", 0, 0, 0.5], ["F", "8h", 0.1019, 0.2955, 0]], "relaxed_in": "r²SCAN+rVV10", "starting_structure": "a measured one from the Crystallography Open Database"}, "values": {"stable_charges": null, "transition_levels": null}, "ground_state": {"method": "r²SCAN+rVV10", "program": "our DFT code", "energy_above_hull_meV_per_atom": 0, "magnetic_order": "none"}, "notes_on_the_results": {"notes": ["VASP then ran HSE06 on three of the defect's structures and on the perfect cell, with the atoms held. Those are the states that were stable in r²SCAN or might become so, and the hybrid hasn't tested any other charge. The valence-band top is the perfect cell's highest level, moved by r²SCAN's step from its k-point to the true top, and the gap of 4.1 eV is HSE06's by our DFT code. These values leave out spin–orbit coupling, which widens the ground state's gap by 0.04 eV.", "Its levels in HSE06 aren't settled, since the study in r²SCAN, with self-interaction taken out, traps a hole on it, and the hybrid binds it less than that study does, and by under 0.6 eV if at all, on a structure from that study.", "Counting from the valence-band top, the study from r²SCAN+rVV10's energies, in the same gap, has (+1/0) at 1.39 eV. That study's energy at a charge of +1 isn't plain r²SCAN's, whose self-interaction tends to spread a carrier. The trapped hole's energy is taken from its orbital, as calculated in the same structure without that carrier.", "These further numbers aren't settled. By HSE06's own states, at +2, +1 and 0, the metastable (+1/0) lies 0.19 eV above the valence-band top, and (+2/0) lies 0.56 eV above the valence-band top.", "The remaining notes are on the crystal's structure and ground state.", "Its volume ends 8% smaller than in the measured structure from which it began. The calculation leaves out thermal and zero-point expansion.", "Learned potentials relaxed some other structures of this formula and put them higher, and DFT didn't calculate them, so one may still be lower."]}, "run_times": {"this_property": ["Our DFT code, r²SCAN single point, 2 runs (6 atoms): 6 s (108 k-points) and 7 s (500 k-points) on 4 vCPUs (AMD EPYC).", "Our DFT code, r²SCAN single point with band energies, 3 runs (6 atoms): from 6 s (108 k-points, bands at 16 k-points) to 7 s (7×7×7 k-mesh, bands at 4 k-points) on 4 vCPUs (AMD EPYC), summing to 20 s.", "Our DFT code, HSE06 single point with band energies (6 atoms, 6×6×6 k-mesh, bands at 1 k-point): 26 s on 16 vCPUs (AMD EPYC).", "Our DFT code, r²SCAN DFPT Γ-point phonons, permittivity and Born charges with their ground state (6 atoms, 108 k-points, further k-points of its own for the field's response): 26 s on 4 vCPUs (AMD EPYC).", "pydefect, finite-size charge corrections, 23 runs: 2 to 5 s each on 4 vCPUs, summing to 70 s.", "Its runs, timed or not, include those on the perfect crystal, and the semilocal search for the defect's structures."]}}